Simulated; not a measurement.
{"formula": "Ca2N", "space_group": "R-3m", "property": "the elastic constants, and the bulk, shear and Young's moduli", "method": {"name": "small strains, starting from the crystal as relaxed in LDA", "program": "our DFT code", "run_in": "LDA", "as_run": ["Our DFT code strained the relaxed crystal, in LDA."], "by_quantity": ["bulk modulus: LDA, Hill's mean"], "in_general": "The cell is strained slightly along each independent direction, its atoms are relaxed, and the elastic constants are read from the stresses, in the ground state's own method and magnetic order. The moduli are Hill's means for a dense polycrystal at 0 K. They say how a perfect crystal gives at first, and nothing of when it yields or breaks. Our DFT code, VASP or ABINIT gives the forces and stresses, and our own scripts fit the constants to them. Outside our DFT code they also relax the atoms, and they correct VASP's stress for its cutoff."}, "notes": ["Our DFT code strained the relaxed crystal, in LDA."], "caution": "Some of these results are doubtful; see the notes after them.", "structure": {"cell": {"a": 3.507, "c": 18.766}, "sites": [["Ca", "6c", 0, 0, 0.2675], ["N", "3a", 0, 0, 0]], "relaxed_in": "LDA", "starting_structure": "a measured one from the Crystallography Open Database"}, "values": {"bulk_modulus_in_GPa": 39, "shear_modulus_in_GPa": 17, "Young's_modulus_in_GPa": 44}, "notes_on_the_results": {"notes": ["Elastic constants in GPa (atoms relaxed under strains of about 2%, x along a and y in the plane of a and b): C₁₁ = 112, C₁₂ = 31.7, C₁₃ = 7.3, C₃₃ = 60.7, C₄₄ = 3.8, C₁₄ = −1.2.", "A polycrystal, by Hill's mean: bulk modulus 39.2 GPa, shear modulus 16.8 GPa, Young's modulus 44.1 GPa, Poisson's ratio 0.31. The crystal is so anisotropic that the mean is only a rough guide, since Reuss's and Voigt's bounds put the shear modulus between 8.2 and 25.4 GPa."]}, "run_times": {"this_calculation": ["Our DFT code, LDA relaxation in a fixed cell for the elastic constants, 4 runs (3 atoms, 21×21×21 k-mesh): from 27 s (4 steps) to 50 s (5 steps) on 16 vCPUs (AMD EPYC), summing to 2.7 min."]}}